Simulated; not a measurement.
{"formula": "RbF", "space_group": "Fm-3m", "property": "sound speeds, the Debye temperature, and rough estimates of the thermal conductivity", "method": {"name": "Christoffel's equation for sound, starting from the crystal as relaxed in optB86b-vdW", "program": "VASP 6.6.1", "run_in": "optB86b-vdW", "by_quantity": ["Debye temperature, longitudinal speed of sound, transverse speed of sound: optB86b-vdW, from the elastic constants"], "in_general": "The elastic constants, from strained cells in the ground state's own method, give the speeds and the Debye temperature. Cahill's model gives the conductivity of a glass, and Slack's formula a rough one for the crystal, with no scattering calculated and the anharmonicity guessed from Poisson's ratio. In our test on 51 measured crystals, with r²SCAN's elastic constants, Slack's was typically off by a factor of 2.6, either way. The ground state's own program gives the stresses. Our own scripts fit the elastic constants to them, and apply the published formulas."}, "values": {"longitudinal_sound_speed_of_a_polycrystal_in_km/s": 3.56, "shear_sound_speed_of_a_polycrystal_in_km/s": 1.95, "Debye_mean_of_the_sound_speeds_in_km/s": 2.12, "highest_sound_speed_in_any_direction_in_km/s": 4.11, "lowest_sound_speed_in_any_direction_in_km/s": 1.58, "acoustic_impedance_of_a_polycrystal_in_MRayl": 13.8, "Debye_temperature_from_the_elastic_constants_in_K": 224, "least_lattice_thermal_conductivity_at_300_K_by_Cahill's_model_in_W/(m_K)": 0.5, "lattice_thermal_conductivity_at_300_K_by_Slack's_formula_in_W/(m_K)": 3.8}, "structure": {"cell": {"a": 5.635}, "sites": [["Rb", "4a", 0, 0, 0], ["F", "4b", 0.5, 0.5, 0.5]], "relaxed_in": "optB86b-vdW", "starting_structure": "a measured one from the Crystallography Open Database"}, "notes_on_the_results": {"notes": ["Sound, from the elastic constants by VASP's optB86b-vdW: in a polycrystal 3.56 km/s lengthwise and 1.95 in shear, from a bulk modulus of 29.5 GPa, a shear modulus of 14.8 GPa and a density of 3.88 g/cm³. Its acoustic impedance is 13.8 MRayl.", "The three waves' speeds in km/s are 4.11, 1.58 and 1.58 along a. Over all directions they range from 1.58 to 4.11.", "Debye temperature: 224 K, from a mean speed of 2.12 km/s, which is over the single crystal's directions and weights the slowest waves most.", "Cahill's model gives 0.50 W/(m K) at 300 K for the conductivity that its lattice would have as a glass, which is roughly the least that it could have.", "Slack's formula gives 3.8 W/(m K) at 300 K, for 2 atoms in the primitive cell and a Grüneisen parameter of 1.68, which is only guessed from Poisson's ratio, 0.29. No scattering of phonons was calculated."]}, "run_times": {"this_calculation": ["The learned potential PET-OMat, finite-difference Hessian to precondition DFT's relaxation, 2 runs (2 atoms): 1 s each on 4 vCPUs (AMD EPYC).", "VASP, optB86b-vdW relaxation in a fixed cell for the elastic constants, 2 runs (2 atoms, 432 k-points, 1 step): 18 to 21 s each on 16 vCPUs (AMD EPYC).", "Together these used 11 vCPU-minutes."]}}